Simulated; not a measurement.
{"formula": "BaAcSbTe", "space_group": "R3m", "property": "refractive index and optical absorption", "method": {"name": "r²SCAN+rVV10 by independent particles, moved to HSE06's gap, without excitons, local fields, phonons or spin–orbit coupling", "program": "dft", "known_error": "In our tests on 54 crystals with direct gaps over 1.2 eV, it missed the refractive index measured below the gap by 3% on average, while Abbe numbers were about a quarter too high, and absorption near the edge was often only half the measured."}, "notes": ["If p, d or f levels of Sb and Te form a band edge, spin–orbit coupling mixes them, which can shrink the spread between polarisations.", "The onsets share the error of HSE06's gap. In our tests on 150 semiconductors to which it gave 1 to 4 eV, HSE06 missed the measured gap by 0.3 eV on average, and was up to about 1 eV too narrow in ionic ones.", "Coordinates of k are in the reciprocal axes of the conventional cell.", "The remaining notes are on the crystal's structure and ground state.", "Without spin–orbit coupling, a narrow gap in r²SCAN+rVV10 of a compound of Sb, Te, Hg or Tl can be too wide as well as too narrow.", "With spin–orbit coupling a gap in r²SCAN+rVV10 is usually too narrow, so it needn't be nearer the real one than the gap without."], "caution": "Some of these results are doubtful; see the notes after them.", "values": {"refractive_index_at_long_wavelengths": 2.9, "electronic_permittivity": 8.43, "refractive_index_at_589_nm": 3.19, "refractive_index_at_589_nm_by_polarisation": {"across c": 3.18, "along c": 3.2}, "birefringence_at_long_wavelengths": 0.084, "birefringence_at_589_nm": 0.017, "abbe_number": null, "onset_of_direct_absorption_at_1_per_μm_eV": 1.36, "onset_above_band_gap_eV": 0.32, "onset_of_direct_absorption_at_10_per_μm_eV": 1.69, "direct_absorption_at_589_nm_per_μm": 16, "efficiency_of_an_ideal_solar_cell_0.5_μm_thick_by_direct_absorption_percent": 23.2}, "structure": {"cell": {"a": 4.861, "c": 24.104}, "sites": [["Ba", "3a", 0, 0, 0], ["Ac", "3a", 0, 0, 0.4931], ["Sb", "3a", 0, 0, 0.7527], ["Te", "3a", 0, 0, 0.2429]], "relaxed_in": "r²SCAN+rVV10", "starting_structure": "a calculated one from the Alexandria database"}, "ground_state": {"method": "r²SCAN+rVV10", "program": "dft", "energy_above_hull_meV_per_atom": 59, "magnetic_order": "none"}, "notes_on_the_results": {"notes": ["Every transition is moved up by 0.28 eV, which makes the least direct gap 1.35 eV, as in HSE06. The band gap in HSE06 is 1.04 eV, and without phonons nothing is absorbed between the two.", "The transition across r²SCAN+rVV10's least direct gap, at the zone-boundary point k = (0, 0.5, 1), is allowed: its Kane energy 2|p|²/m is 1.07 eV, as a mean over polarisations (1.6 across c and 0.00 along c).", "Some polarisation reaches 1 per μm at 1.35 eV, and at 1.52 eV all of them do, a spread of 0.17 eV. By axis, it is first reached at 1.35 eV across c and 1.52 eV along c.", "Up to 8 eV, the mean ε₂, smoothed by 0.1 eV, has peaks of 6.4 at 2.7 eV and 9.9 at 4.7 eV.", "Light of 589 nm lies above the direct gap, so the index there is the real part of a complex one, which we haven't tested and which can change fast with the wavelength. The mean index doesn't rise from 656 nm to 486, where it is 3.26 and 3.12, so it has no Abbe number.", "Sunlight (AM1.5G) offers 46.3 mA/cm² above the band gap of 1.04 eV, of which a film 500 nm thick on a mirror, with no reflection at its front, absorbs 34.1 by direct transitions. With only the radiative loss of a perfect absorber with that gap, a film's efficiency would be 23.2%. With so indirect a gap a real film also absorbs with a phonon's help, as silicon does, and could be far more efficient.", "Spin–orbit coupling, which is left out, narrows the least direct gap by 0.18 eV, and may move the onsets by as much."]}, "run_times": {"this_property": ["HSE06 single point with band energies (4 atoms, 108 k-points, bands at 2 k-points): 31 s on 16 vCPUs (Intel Xeon).", "r²SCAN+rVV10 single point with independent-particle optics, 2 runs (4 atoms, 196 k-points): 37 s (1 k-point for the optics, 25 empty bands) and 7.4 min (45 empty bands, k·p interpolation between the k-points) on 4 vCPUs (Intel Xeon).", "Together these used 40 vCPU-minutes."]}}